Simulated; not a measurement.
{"formula": "Sc6WO12", "space_group": "R-3", "property": "shifts of the vibrations at Γ with pressure", "method": {"name": "harmonic modes at Γ, from force constants by perturbation theory in r²SCAN, in cells with 2% less and more volume, with the shape and atoms relaxed", "program": "The DFT code, with our own scripts for the modes and their slopes", "known_error": "In our tests on 14 insulators without moments, half of 62 measured slopes, all under 10 cm⁻¹ per GPa, were met within 0.4, and nine in ten within 1.1."}, "notes": ["A Grüneisen parameter is −d ln ν/d ln V, and a slope is that times the frequency over the bulk modulus, both at zero pressure and 0 K.", "In our tests, two codes' Grüneisen parameters differed by up to 0.15 for lines above 170 cm⁻¹, and mostly by up to 0.4 for those from 90 to 150, and none under 90 was compared. For a line near 90 cm⁻¹ that pressure softens fast, they were −5.9 and −4.4.", "Polar modes are taken at their transverse frequencies.", "The values leave out spin–orbit coupling.", "The remaining notes are on the crystal's structure and ground state.", "In a wide-gap oxide of Ti, V, Nb, Ta, Mo or W, the gap in r²SCAN is typically 0 to 15% below the measured edge of absorption, by our tests."], "structure": {"cell": {"a": 9.242, "c": 8.728}, "sites": [["Sc", "18f", 0.0331, 0.2498, 0.639], ["W", "3a", 0, 0, 0], ["O", "18f", 0.0243, 0.1847, 0.8796], ["O", "18f", 0.0242, 0.2169, 0.3945]], "relaxed_in": "r²SCAN", "starting_structure": "a calculated one from the Materials Cloud three-dimensional crystals database, as copied in the data set Massive Atomic Diversity"}, "values": {"highest_mode_slope_cm-1_per_GPa": 4.3, "highest_mode_gruneisen_parameter": 0.94, "least_gruneisen_parameter_of_modes_from_50_cm-1": 0.6, "modes": [{"frequency_cm-1": 154, "symmetry": "Eg", "allowed_in": "Raman", "gruneisen_parameter": 0.6, "slope_cm-1_per_GPa": 0.5, "kinetic_energy_and_motion": "Sc 74%, O 26%"}, {"frequency_cm-1": 188, "symmetry": "Au", "allowed_in": "infrared", "gruneisen_parameter": 0.61, "slope_cm-1_per_GPa": 0.6, "kinetic_energy_and_motion": "W 54%, Sc 23%, O 23%"}, {"frequency_cm-1": 222, "symmetry": "Ag", "allowed_in": "Raman", "gruneisen_parameter": 1.95, "slope_cm-1_per_GPa": 2.4, "kinetic_energy_and_motion": "Sc 92%"}, {"frequency_cm-1": 266, "symmetry": "Ag", "allowed_in": "Raman", "gruneisen_parameter": 1.23, "slope_cm-1_per_GPa": 1.8, "kinetic_energy_and_motion": "Sc 73%, O 27%"}, {"frequency_cm-1": 349, "symmetry": "Ag", "allowed_in": "Raman", "gruneisen_parameter": 1.64, "slope_cm-1_per_GPa": 3.2, "kinetic_energy_and_motion": "Sc 69%, O 31%"}, {"frequency_cm-1": 376, "symmetry": "Ag", "allowed_in": "Raman", "gruneisen_parameter": 0.91, "slope_cm-1_per_GPa": 1.9, "kinetic_energy_and_motion": "O 92%"}, {"frequency_cm-1": 455, "symmetry": "Ag", "allowed_in": "Raman", "gruneisen_parameter": 1.02, "slope_cm-1_per_GPa": 2.6, "kinetic_energy_and_motion": "O 98%; stretches Sc–O"}, {"frequency_cm-1": 495, "symmetry": "Ag", "allowed_in": "Raman", "gruneisen_parameter": 1.47, "slope_cm-1_per_GPa": 4.0, "kinetic_energy_and_motion": "O 96%; stretches Sc–O"}, {"frequency_cm-1": 566, "symmetry": "Ag", "allowed_in": "Raman", "gruneisen_parameter": 1.52, "slope_cm-1_per_GPa": 4.8, "kinetic_energy_and_motion": "O 96%; stretches Sc–O"}, {"frequency_cm-1": 840, "symmetry": "Ag", "allowed_in": "Raman", "gruneisen_parameter": 0.94, "slope_cm-1_per_GPa": 4.3, "kinetic_energy_and_motion": "O 99%; stretches W–O and Sc–O"}], "other_modes_as_cm-1_and_gruneisen_parameter": [[135, 1.6], [163, 1.4], [181, 1.89], [183, 1.15], [226, 1.9], [256, 0.74], [264, 1.83], [264, 1.76], [298, 2.06], [322, 2.45], [347, 1.72], [357, 1.19], [370, 1.5], [384, 1.66], [395, 0.97], [413, 1.63], [429, 1.59], [434, 1.02], [464, 1.66], [475, 0.84], [530, 1.56], [581, 1.32], [611, 1.65], [628, 1.17]], "bulk_modulus_GPa": 181, "percent_change_of_axes_for_1_percent_of_volume": {"a": 0.35, "c": 0.3}}, "ground_state": {"method": "r²SCAN", "program": "dft", "energy_above_hull_meV_per_atom": 0, "magnetic_order": "none"}, "notes_on_the_results": {"notes": ["2 more frequencies, from 630 to 707 cm⁻¹, aren't listed.", "A separate calculation of its harmonic spectrum, by frozen waves, found no imaginary mode at its own wavevectors."]}, "run_times": {"this_property": ["r²SCAN relaxation in a fixed cell, 5 runs (19 atoms, 160 k-points): from 7 s (1 step) to 62 s (7 steps) on 16 vCPUs, summing to 2.5 min.", "r²SCAN DFPT Γ-point phonons with their ground state, 3 runs (19 atoms, 54 k-points): 3.1 to 5.6 min each on 16 vCPUs, summing to 12 min.", "Together these used 3.8 vCPU-hours."]}}